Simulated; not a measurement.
{"formula": "ErAgS2", "space_group": "I4_1md", "property": "infrared spectrum", "method": {"name": "r²SCAN, from the harmonic vibrations at Γ and the Born charges", "program": "our DFT code", "known_error": "In our tests of r²SCAN on 200 measured infrared and Raman lines of 41 crystals, half of the frequencies were within 1.6% and nine in ten within 7%, soft ones worst, but no intensity was compared with a measurement; none of those tests used our PAW files with 4f in the core."}, "notes": ["By symmetry, the optical modes are 4B1, seen in Raman spectra alone; and 3A1 + 7E, seen in both Raman and infrared spectra.", "Only a few kinds of bond are examined in naming a mode's motion, so it may also stretch others.", "The lines are at their harmonic, transverse frequencies. Stability away from Γ wasn't calculated. Intensities are areas, averaged over directions and for a mole of the formula as it's written. A relative one has the largest as 100, and is null where symmetry forbids the line. Brackets give the direction of the field that is absorbed. Only the main shares of the kinetic energy are given.", "The remaining notes are on the crystal's structure and ground state.", "A real form can lie above another if it is made at high pressure or temperature. DFT can also misrank two forms, as r²SCAN puts rutile above anatase, and hcp Co above bcc.", "Er is calculated as trivalent, with its 4f electrons held in the core, so their moment and levels are left out. Its PAW file is pslibrary's, regenerated with an added f projector that was set by agreement with VASP.", "r²SCAN puts Cu's and Ag's filled d levels too high, so such a compound's gap is typically 0.6 to 1.1 eV too narrow, and can close."], "caution": "Some of these results are doubtful; see the notes after them.", "structure": {"cell": {"a": 5.374, "c": 11.9}, "sites": [["Ag", "4a", 0, 0, 0], ["Er", "4a", 0, 0, 0.462], ["S", "4a", 0, 0, 0.2318], ["S", "4a", 0, 0, 0.6878]], "relaxed_in": "r²SCAN", "starting_structure": "a calculated one from the Materials Project"}, "values": {"infrared_active_lines": 10, "strongest_line_cm-1": 266, "its_intensity_km_per_mol": 497, "total_intensity_km_per_mol": 1786, "highest_polar_longitudinal_frequency_cm-1": 325, "lines": [{"frequency_cm-1": 9, "symmetry": "E (⊥ c)", "relative_intensity": 0, "raman_active": true, "kinetic_energy": "Ag 87%"}, {"frequency_cm-1": 36, "symmetry": "E (⊥ c)", "relative_intensity": 0, "raman_active": true, "kinetic_energy": "Ag 65%, Er 27%"}, {"frequency_cm-1": 45, "symmetry": "B1", "relative_intensity": null, "raman_active": true, "kinetic_energy": "Ag 99%"}, {"frequency_cm-1": 47, "symmetry": "A1 (∥ c)", "relative_intensity": 3, "raman_active": true, "kinetic_energy": "Ag 68%, Er 24%"}, {"frequency_cm-1": 65, "symmetry": "E (⊥ c)", "relative_intensity": 0, "raman_active": true, "kinetic_energy": "Er 95%"}, {"frequency_cm-1": 108, "symmetry": "B1", "relative_intensity": null, "raman_active": true, "kinetic_energy": "Er 95%"}, {"frequency_cm-1": 142, "symmetry": "E (⊥ c)", "relative_intensity": 91, "raman_active": true, "kinetic_energy": "S 89%", "motion": "stretches Ag–S"}, {"frequency_cm-1": 178, "symmetry": "E (⊥ c)", "relative_intensity": 67, "raman_active": true, "kinetic_energy": "S 86%", "motion": "stretches Ag–S"}, {"frequency_cm-1": 184, "symmetry": "A1 (∥ c)", "relative_intensity": 96, "raman_active": true, "kinetic_energy": "S 74%, Er 26%", "motion": "stretches Er–S"}, {"frequency_cm-1": 237, "symmetry": "A1 (∥ c)", "relative_intensity": 2, "raman_active": true, "kinetic_energy": "S 99%", "motion": "stretches Er–S"}, {"frequency_cm-1": 243, "symmetry": "B1", "relative_intensity": null, "raman_active": true, "kinetic_energy": "S 98%", "motion": "stretches Er–S"}, {"frequency_cm-1": 255, "symmetry": "B1", "relative_intensity": null, "raman_active": true, "kinetic_energy": "S 97%", "motion": "stretches Er–S and Ag–S"}, {"frequency_cm-1": 266, "symmetry": "E (⊥ c)", "relative_intensity": 100, "raman_active": true, "kinetic_energy": "S 93%", "motion": "stretches Er–S"}, {"frequency_cm-1": 295, "symmetry": "E (⊥ c)", "relative_intensity": 0, "raman_active": true, "kinetic_energy": "S 96%", "motion": "stretches Er–S"}]}, "ground_state": {"method": "r²SCAN", "program": "our DFT code", "energy_above_hull_meV_per_atom": 18, "magnetic_order_without_4f_moments": "none"}, "notes_on_the_results": {"notes": ["The second strongest line, at 184 cm⁻¹, is 96% as strong as the strongest, so a small error could make them change places.", "The Born charges, as means over directions and each element's atoms, are 1.25 for Ag, 4.17 for Er and −2.71 for S. A line's dipole needn't follow from the mean Born charges, since their principal values run from −3.79 to −1.86 for S.", "The polar mode at 9 cm⁻¹ is so soft that a small error in the forces would move it far.", "The lowest vibration at Γ, at 9 cm⁻¹, is too near zero to tell whether the crystal would distort.", "The remaining notes are on the crystal's structure and ground state.", "The crystal lies 18 meV per atom above another structure of this formula, one built by analogy in space group Pnma."]}, "run_times": {"this_property": ["Our DFT code, r²SCAN DFPT Γ-point phonons, permittivity and Born charges with their ground state (8 atoms, 75 k-points, 144-point k-mesh for the field's response in a reduced basis, 672-point k-mesh for the sum of the electric susceptibility): 2.3 min on 16 vCPUs (AMD EPYC).", "Our DFT code, r²SCAN DFPT Γ-point phonons with their ground state (8 atoms, 392 k-points): 4.2 min on 16 vCPUs (AMD EPYC).", "Together these used 1.7 vCPU-hours."]}}